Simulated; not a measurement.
{"material": "amorphous SiO₂/largely crystalline HfO₂ with an oxide layer of 75% Sr and 25% Pr", "family": "dipole layers between amorphous silica and largely crystalline hafnia", "design": {"dopant": "Sr", "codopant": "Pr", "share": 25}, "added_cations_1e14_per_cm2": {"Pr": 1.81, "Sr": 5.44}, "method": "Learned potentials made this structure. NEP89 quenched the two films, and PET-MAD relaxed them, and then, with every mass set to 25 u, melted the middle of the stack at 5000 K, held it at 3200 K for 4.5 ps, cooled it to 1400 K in 9 ps and then to 100 K, and relaxed it. r²SCAN in our DFT code at 500 eV (PAW, Γ point, dipole correction) then relaxed it for up to 12 steps, towards 0.12 eV/Å. Atoms tagged 0 stayed where the potentials put them, and those tagged 2 moved as one body. The undoped stacks' and crystalline oxides' values were calculated beforehand in our DFT code, with the same PAW files. A threshold shift is the vacuum step of a blank, which is the same stack with a layer of HfO₂, less this stack's. The learned potential is poor for open 4f shells, so it melted La in place of Pr, and only the DFT relaxation tells the two apart. There Pr is trivalent, with its 4f electrons held in the core, so their levels are left out of the gap.", "check_against_measurements": "This method missed its check: for six elements, differences between mean shifts were 0.32 V off, where 0.25 was allowed and predicting no change gives 0.44. That supports a large change's direction, and not its size. The other quantities are unchecked. No measured shift was compared for Pr. Measured with Sr alone, in other stacks: the most negative of five caps of unknown dose (Kirsch et al., Applied Physics Letters, 2008), whose shifts were 0.25 to 0.6 V in size (Sivasubramani et al., VLSI Symposium 2007).", "limits": "There is no silicon channel, gate metal or fixed charge, and the layer was put at the interface by hand. The potentials have no explicit long-range electrostatics. PET-MAD's energies favour large dipoles more than r²SCAN's do, so it probably exaggerates differences between layers. The slab's free faces can set its gap. The melt's height is fixed by an assumed volume for each oxide, which the added thickness mostly repeats.", "note": "This is one small glass. Its step scatters from glass to glass by 0.6 to 1.2 V, depending on the layer, so only the mean of many is a prediction. A state's shares are as our DFT code divides it among the atoms, and another division would give other shares.", "caution": "Some of these results are doubtful; see the notes after them.", "zero_of_the_shifts": "The blank only adds HfO₂ to HfO₂, which should shift nothing, yet its vacuum step lies 0.26 ± 0.05 V from that of the stack with no layer, for an unknown cause. So the zero of these shifts is unsure by about that much, and those from the blank were mostly more negative than the measured ones.", "threshold_shift_of_all_cells_V": {"mean": -0.888, "standard_error": 0.077, "cells": 127, "mean_from_the_stack_with_no_layer": -0.621}, "r2SCAN": {"vacuum_step_hafnia_less_silica_eV": -1.477, "slab_gap_eV": 3.548, "highest_filled_state_shares": {"Si": 0.05, "O": 0.94, "Hf": 0.0, "Sr": 0.01, "Pr": 0.0}, "lowest_empty_state_shares": {"Si": 0.01, "O": 0.47, "Hf": 0.23, "Sr": 0.09, "Pr": 0.2}, "threshold_shift_V": 0.516, "largest_force_left_eV_per_angstrom": 0.101, "dopants": {"Pr": {"effective_coordination_number": 5.87, "oxygen_bond_angstrom": 2.464, "share_of_its_oxygens_on_Si": 0.42, "share_of_its_oxygens_on_Hf": 0.75}, "Sr": {"effective_coordination_number": 4.71, "oxygen_bond_angstrom": 2.504, "share_of_its_oxygens_on_Si": 0.91, "share_of_its_oxygens_on_Hf": 0.18}}, "Si_O_Si_bridges": 39, "oxygens_on_one_Si": 18, "O_O_bonds": 0}, "structure_from_the_learned_potentials": {"cell_angstrom": [10.5, 10.5, 29.0], "elements": "Si O Si O O Si Si O Si O O O O Si O Si O O O O Si O Si O O Si Si Si O O O O Si O O Si O O O Si O O O Si O Si O O O O O O O Si Si O O O O O O O Si Si Si O Si O O Si O O Hf Hf Hf Hf Hf O O O Hf Hf O Hf Hf O O O O O O Hf O O O O O O Hf Hf O Hf O O O O O O Hf O O O Hf O Hf O Hf Hf O O O O O Hf O Hf O O O O O Hf Hf O Hf Hf O O O O O O O O Sr Sr O Sr O O O Pr O O Sr Sr O O O Sr Pr", "tags": "11110010100100000000010111100001010100101010001010110011000111111111001122212222211122112112121211111212111212122212112122121212122112212111212211111111111111111", "positions_angstrom": [[7.284, 4.773, 8.986], [6.888, 4.815, 12.292], [1.159, 1.26, 15.467], [1.026, 2.769, 14.909], [0.617, 8.298, 5.641], [5.634, 7.336, 8.321], [5.888, 4.024, 11.376], [6.863, 6.361, 8.771], [7.344, 10.466, 14.351], [8.092, 10.269, 7.717], [0.619, 5.64, 5.776], [4.99, 7.971, 9.652], [3.835, 1.949, 5.15], [0.667, 4.243, 6.606], [4.625, 6.351, 7.495], [8.202, 0.136, 6.122], [4.425, 3.103, 7.392], [7.179, 9.641, 5.31], [0.771, 4.534, 8.205], [8.822, 2.155, 8.351], [4.677, 1.736, 8.23], [6.029, 4.088, 9.758], [8.435, 2.931, 6.984], [2.361, 8.559, 9.519], [6.546, 6.157, 18.25], [3.053, 5.543, 11.318], [3.119, 0.8, 10.796], [1.352, 7.004, 6.236], [7.817, 1.752, 5.999], [5.42, 7.312, 5.149], [9.778, 3.491, 6.284], [10.288, 9.235, 10.141], [3.579, 0.453, 5.793], [8.651, 3.84, 16.641], [2.006, 3.444, 6.174], [3.639, 8.361, 10.479], [9.753, 10.49, 5.642], [1.272, 7.04, 7.87], [3.432, 7.16, 11.589], [5.799, 8.831, 5.715], [3.849, 9.82, 11.187], [2.869, 7.014, 5.688], [2.849, 1.513, 12.179], [7.788, 0.97, 8.765], [6.238, 1.427, 8.554], [0.658, 9.84, 6.138], [8.591, 4.851, 9.838], [2.009, 0.063, 5.584], [0.33, 6.244, 10.233], [0.725, 9.852, 7.747], [4.844, 7.304, 15.28], [7.907, 0.71, 10.357], [3.978, 0.544, 7.371], [3.627, 3.347, 5.996], [8.953, 6.885, 13.902], [1.688, 0.466, 10.051], [5.976, 8.555, 7.308], [4.214, 4.76, 5.397], [7.401, 4.099, 7.507], [1.936, 4.97, 12.311], [8.802, 9.912, 14.821], [3.975, 1.67, 9.703], [7.508, 1.5, 11.76], [1.273, 5.871, 9.037], [6.354, 7.78, 15.203], [6.125, 2.387, 11.772], [1.096, 9.611, 9.324], [8.776, 2.297, 12.327], [4.566, 9.791, 5.232], [4.319, 6.324, 5.892], [7.351, 0.178, 12.724], [2.737, 5.489, 9.71], [6.87, 4.461, 22.319], [9.458, 2.708, 23.418], [4.207, 9.71, 23.411], [2.686, 4.454, 18.738], [9.46, 9.708, 23.415], [8.311, 0.961, 23.843], [5.461, 6.209, 21.835], [2.739, 6.21, 22.03], [1.624, 4.461, 22.322], [10.407, 6.197, 19.693], [1.22, 5.97, 18.082], [0.034, 2.625, 19.795], [9.457, 6.207, 23.417], [5.501, 4.464, 23.794], [9.423, 5.292, 13.913], [1.321, 4.492, 20.251], [0.251, 7.963, 23.784], [4.184, 8.239, 19.272], [1.235, 2.901, 18.176], [1.624, 7.961, 22.314], [0.012, 0.82, 16.55], [8.309, 4.461, 23.846], [4.123, 4.493, 20.114], [0.25, 4.456, 23.792], [9.331, 4.264, 19.649], [1.441, 1.079, 20.168], [2.461, 7.764, 18.209], [2.528, 1.194, 18.239], [1.808, 8.248, 16.326], [6.873, 7.956, 22.316], [1.385, 7.774, 20.012], [2.737, 2.713, 22.034], [4.201, 0.715, 19.234], [7.347, 6.874, 14.253], [3.81, 2.887, 18.175], [0.212, 2.703, 21.836], [5.35, 2.693, 19.659], [7.991, 6.207, 22.024], [6.599, 7.904, 20.164], [5.458, 2.719, 21.834], [6.874, 0.961, 22.316], [2.736, 9.711, 22.022], [0.059, 9.687, 19.607], [5.5, 0.962, 23.783], [7.855, 7.908, 18.368], [5.526, 9.784, 19.735], [8.311, 7.954, 23.843], [2.636, 1.037, 16.201], [7.986, 2.712, 22.029], [3.06, 7.964, 23.841], [9.362, 7.986, 19.929], [4.207, 2.712, 23.42], [9.569, 9.167, 17.74], [1.621, 0.96, 22.316], [7.264, 7.981, 16.505], [3.06, 0.959, 23.842], [9.114, 6.203, 18.034], [0.209, 9.712, 21.83], [5.501, 7.961, 23.787], [5.172, 6.283, 19.683], [7.76, 4.543, 18.381], [3.06, 4.464, 23.851], [4.209, 6.211, 23.42], [10.481, 9.184, 15.925], [5.46, 9.706, 21.827], [6.512, 1.054, 20.281], [3.72, 6.089, 18.161], [6.613, 4.438, 20.17], [0.216, 6.206, 21.837], [1.724, 9.766, 18.421], [0.251, 0.956, 23.79], [7.983, 9.708, 22.034], [10.074, 4.354, 11.611], [8.801, 7.369, 10.257], [9.262, 7.761, 12.608], [10.041, 10.195, 12.349], [1.061, 10.403, 14.471], [6.164, 9.353, 14.586], [4.331, 4.513, 11.681], [8.128, 1.02, 17.306], [7.064, 1.34, 15.148], [9.883, 7.371, 15.205], [3.026, 3.281, 13.558], [3.492, 9.116, 14.586], [6.695, 2.801, 18.159], [9.482, 0.967, 19.37], [6.905, 9.777, 18.327], [7.596, 3.678, 14.238], [10.429, 5.064, 16.094]]}, "structure_after_r2SCAN": {"cell_angstrom": [10.5, 10.5, 29.0], "elements": "Si O Si O O Si Si O Si O O O O Si O Si O O O O Si O Si O O Si Si Si O O O O Si O O Si O O O Si O O O Si O Si O O O O O O O Si Si O O O O O O O Si Si Si O Si O O Si O O Hf Hf Hf Hf Hf O O O Hf Hf O Hf Hf O O O O O O Hf O O O O O O Hf Hf O Hf O O O O O O Hf O O O Hf O Hf O Hf Hf O O O O O Hf O Hf O O O O O Hf Hf O Hf Hf O O O O O O O O Sr Sr O Sr O O O Pr O O Sr Sr O O O Sr Pr", "tags": "11110010100100000000010111100001010100101010001010110011000111111111001122212222211122112112121211111212111212122212112122121212122112212111212211111111111111111", "positions_angstrom": [[7.285, 4.776, 8.977], [6.875, 4.928, 12.198], [0.958, 1.5, 15.268], [0.818, 3.011, 14.692], [0.617, 8.298, 5.641], [5.634, 7.336, 8.321], [5.864, 4.103, 11.328], [6.863, 6.361, 8.771], [7.175, 10.569, 14.248], [8.092, 10.269, 7.717], [0.619, 5.64, 5.776], [4.98, 7.982, 9.647], [3.835, 1.949, 5.15], [0.667, 4.243, 6.606], [4.625, 6.351, 7.495], [8.202, 0.136, 6.122], [4.425, 3.103, 7.392], [7.179, 9.641, 5.31], [0.771, 4.534, 8.205], [8.822, 2.155, 8.351], [4.677, 1.736, 8.23], [5.998, 4.117, 9.715], [8.435, 2.931, 6.984], [2.366, 8.6, 9.486], [6.373, 6.396, 18.058], [3.034, 5.594, 11.322], [3.101, 0.819, 10.798], [1.352, 7.004, 6.236], [7.817, 1.752, 5.999], [5.42, 7.312, 5.149], [9.778, 3.491, 6.284], [10.262, 9.239, 10.098], [3.579, 0.453, 5.793], [8.524, 3.951, 16.548], [2.006, 3.444, 6.174], [3.628, 8.389, 10.455], [9.753, 10.49, 5.642], [1.272, 7.04, 7.87], [3.392, 7.217, 11.589], [5.799, 8.831, 5.715], [3.813, 9.832, 11.205], [2.869, 7.014, 5.688], [2.862, 1.532, 12.188], [7.788, 0.97, 8.765], [6.238, 1.427, 8.554], [0.658, 9.84, 6.138], [8.592, 4.821, 9.832], [2.009, 0.063, 5.584], [0.332, 6.244, 10.238], [0.725, 9.852, 7.747], [4.719, 7.355, 15.018], [7.921, 0.753, 10.354], [3.978, 0.544, 7.371], [3.627, 3.347, 5.996], [8.893, 7.034, 13.835], [1.66, 0.482, 10.075], [5.976, 8.555, 7.308], [4.214, 4.76, 5.397], [7.401, 4.099, 7.507], [1.944, 5.023, 12.339], [8.632, 10.033, 14.728], [3.966, 1.662, 9.698], [7.457, 1.576, 11.719], [1.266, 5.872, 9.032], [6.206, 7.9, 15.004], [6.095, 2.48, 11.744], [1.083, 9.63, 9.318], [8.73, 2.345, 12.313], [4.566, 9.791, 5.232], [4.319, 6.324, 5.892], [7.235, 0.245, 12.628], [2.732, 5.519, 9.714], [6.688, 4.75, 22.114], [9.275, 2.997, 23.213], [4.025, 9.999, 23.205], [2.53, 4.753, 18.555], [9.277, 9.996, 23.21], [8.128, 1.25, 23.638], [5.279, 6.498, 21.63], [2.557, 6.499, 21.825], [1.441, 4.75, 22.116], [10.236, 6.478, 19.493], [1.055, 6.262, 17.869], [-0.127, 2.914, 19.589], [9.274, 6.496, 23.212], [5.319, 4.752, 23.589], [9.341, 5.435, 13.84], [1.154, 4.781, 20.05], [0.069, 8.252, 23.579], [4.023, 8.534, 19.044], [1.047, 3.225, 17.944], [1.442, 8.25, 22.109], [-0.181, 1.073, 16.356], [8.127, 4.75, 23.64], [3.951, 4.778, 19.925], [0.068, 4.745, 23.586], [9.159, 4.537, 19.5], [1.298, 1.4, 19.952], [2.303, 8.053, 17.998], [2.348, 1.485, 18.024], [1.73, 8.526, 16.111], [6.69, 8.245, 22.11], [1.212, 8.068, 19.804], [2.554, 3.002, 21.829], [4.039, 0.986, 18.983], [7.274, 7.045, 14.093], [3.629, 3.176, 17.987], [0.03, 2.992, 21.63], [5.164, 2.954, 19.453], [7.809, 6.496, 21.819], [6.421, 8.184, 19.957], [5.276, 3.008, 21.629], [6.692, 1.25, 22.111], [2.554, 10.0, 21.817], [-0.12, 9.952, 19.403], [5.318, 1.251, 23.578], [7.679, 8.164, 18.169], [5.363, 10.068, 19.516], [8.128, 8.242, 23.638], [2.44, 1.38, 15.998], [7.804, 3.001, 21.824], [2.878, 8.253, 23.636], [9.187, 8.255, 19.749], [4.025, 3.001, 23.215], [9.402, 9.426, 17.563], [1.439, 1.249, 22.111], [7.062, 8.155, 16.329], [2.878, 1.248, 23.636], [8.935, 6.438, 17.868], [0.027, 10.001, 21.625], [5.319, 8.25, 23.582], [5.007, 6.565, 19.476], [7.598, 4.792, 18.218], [2.878, 4.753, 23.646], [4.027, 6.5, 23.215], [10.345, 9.394, 15.769], [5.277, 9.995, 21.622], [6.332, 1.332, 20.076], [3.562, 6.372, 17.97], [6.441, 4.706, 19.975], [0.034, 6.495, 21.632], [1.532, 10.056, 18.207], [0.068, 1.245, 23.584], [7.801, 9.997, 21.828], [10.107, 4.364, 11.633], [8.797, 7.353, 10.246], [9.272, 7.897, 12.551], [9.914, 10.295, 12.227], [0.878, 10.629, 14.302], [5.974, 9.472, 14.416], [4.317, 4.578, 11.666], [7.984, 1.297, 17.138], [6.883, 1.466, 15.004], [9.794, 7.519, 15.152], [3.053, 3.311, 13.567], [3.343, 9.07, 14.155], [6.506, 3.057, 17.969], [9.326, 1.251, 19.185], [6.744, 10.041, 18.109], [7.527, 3.778, 14.136], [10.342, 5.153, 15.972]]}, "notes_on_the_results": {"known_limit": "Where our DFT code holds a lanthanide's 4f shell in the core, it uses pslibrary's PAW files with an added f projector. That projector was set by agreement with VASP, so a repeat in VASP isn't wholly independent. "}, "run_times": ["melt and quench of 2 cells with the learned potential PET-MAD, 64 runs (161 atoms): 2,069 to 5,123 s each on 4 vCPUs (AMD EPYC, Intel Xeon).", "r²SCAN relaxation in our DFT code, 127 runs (161 atoms): 134 to 1,292 s each on 16 vCPUs (AMD EPYC, Intel Xeon).", "HSE06 single point in our DFT code, 4 runs (161 atoms): 418 to 782 s each on 16 vCPUs (AMD EPYC, Intel Xeon)."]}